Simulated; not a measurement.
{"material": "amorphous SiO₂/largely crystalline HfO₂ with an oxide layer of 75% V and 25% Sc", "family": "dipole layers between amorphous silica and largely crystalline hafnia", "design": {"dopant": "V", "codopant": "Sc", "share": 25}, "added_cations_1e14_per_cm2": {"Sc": 1.81, "V": 5.44}, "method": "Learned potentials made this structure. NEP89 quenched the two films, and PET-MAD relaxed them, and then, with every mass set to 25 u, melted the middle of the stack at 5000 K, held it at 3200 K for 4.5 ps, cooled it to 1400 K in 9 ps and then to 100 K, and relaxed it. r²SCAN at 500 eV (PAW, Γ point, dipole correction) then relaxed it for up to 12 steps, towards 0.12 eV/Å. Atoms tagged 0 stayed where the potentials put them, and those tagged 2 moved as one body. The undoped stacks' and crystalline oxides' values were calculated beforehand in the DFT code, with the same PAW files. A threshold shift is the vacuum step of a blank, which is the same stack with a layer of HfO₂, less this stack's.", "check_against_measurements": "This method missed its check: for six elements, differences between mean shifts were 0.32 V off, where 0.25 was allowed and predicting no change gives 0.44. That supports a large change's direction, and not its size. The other quantities are unchecked. Measured with Sc alone, in other stacks: −0.05 V for a whole film of its oxide, with fixed charge taken out (Adachi et al., ECS Transactions 11(4), 157, 2007). No measured shift was compared for V.", "limits": "There is no silicon channel, gate metal or fixed charge, and the layer was put at the interface by hand. The potentials have no explicit long-range electrostatics. PET-MAD's energies favour large dipoles more than r²SCAN's do, so it probably exaggerates differences between layers. The slab's free faces can set its gap. The melt's height is fixed by an assumed volume for each oxide, which the added thickness mostly repeats.", "note": "This is one small glass. Its step scatters from glass to glass by 0.6 to 1.2 V, depending on the layer, so only the mean of many is a prediction. A state's shares are as the DFT code divides it among the atoms, and another division would give other shares.", "zero_of_the_shifts": "The blank only adds HfO₂ to HfO₂, which should shift nothing, yet its vacuum step lies 0.26 ± 0.05 V from that of the stack with no layer, for an unknown cause. So the zero of these shifts is unsure by about that much, and those from the blank were mostly more negative than the measured ones. This layer's mean shift is negative from the blank and positive from the stack with no layer, so the calculation doesn't show which way it moves a threshold.", "threshold_shift_of_all_cells_V": {"mean": -0.127, "standard_error": 0.072, "cells": 121, "mean_from_the_stack_with_no_layer": 0.141}, "r2SCAN": {"vacuum_step_hafnia_less_silica_eV": -0.493, "slab_gap_eV": 1.879, "highest_filled_state_shares": {"Si": 0.0, "O": 0.95, "Hf": 0.05, "Sc": 0.0, "V": 0.0}, "lowest_empty_state_shares": {"Si": 0.0, "O": 0.23, "Hf": 0.01, "Sc": 0.0, "V": 0.75}, "threshold_shift_V": -1.033, "largest_force_left_eV_per_angstrom": 0.077, "dopants": {"Sc": {"effective_coordination_number": 4.59, "oxygen_bond_angstrom": 2.039, "share_of_its_oxygens_on_Si": 0.1, "share_of_its_oxygens_on_Hf": 0.3}, "V": {"effective_coordination_number": 3.84, "oxygen_bond_angstrom": 1.722, "share_of_its_oxygens_on_Si": 0.0, "share_of_its_oxygens_on_Hf": 0.4}}, "Si_O_Si_bridges": 48, "oxygens_on_one_Si": 0, "O_O_bonds": 0}, "structure_from_the_learned_potentials": {"cell_angstrom": [10.5, 10.5, 30.0], "elements": "Si Si O O Si O Si O Si Si O O O O O O Si O O Si O O Si O O O O O Si O O O O Si O O Si Si O O Si O Si Si O O Si Si O O O O O O Si O O O O O O O Si O O Si O Si Si O O Si O O O Hf Hf O Hf Hf O Hf Hf O O O O O O Hf O O O O O O O O O Hf Hf O O O Hf Hf O O O Hf O O O O Hf O Hf O O Hf Hf O Hf Hf Hf Hf O O O O O Hf O Hf O O O O O Hf O O O Hf O Sc O O V O V O O O V O O O O O O Sc O O V O O V O V", "tags": "10101111000111100010000110110000000110011110001110101001110001100001000111221222111212212211122122212112111212222121112212112121112222112121112211111111111111111111111111", "positions_angstrom": [[0.744, 4.059, 11.97], [3.743, 7.962, 6.299], [9.604, 7.881, 12.843], [6.683, 7.696, 8.194], [9.221, 6.477, 12.092], [1.202, 7.793, 9.643], [6.184, 9.683, 12.151], [2.714, 5.626, 9.351], [7.82, 4.75, 7.352], [2.595, 2.684, 7.628], [5.491, 1.182, 6.465], [2.508, 0.913, 12.642], [4.833, 5.653, 12.68], [5.172, 0.263, 12.851], [6.006, 9.869, 10.54], [7.615, 5.301, 8.87], [2.109, 6.927, 8.608], [10.08, 1.79, 8.464], [6.074, 6.722, 10.576], [6.416, 6.373, 9.078], [4.412, 10.348, 8.427], [3.906, 3.559, 7.947], [4.159, 0.345, 6.891], [7.774, 9.757, 12.471], [5.656, 8.139, 12.604], [9.396, 4.462, 7.188], [4.284, 2.886, 12.758], [4.25, 1.275, 10.669], [6.806, 7.455, 6.582], [1.114, 6.364, 7.476], [6.284, 1.548, 8.962], [2.072, 2.208, 9.064], [2.573, 7.153, 5.446], [4.028, 4.717, 9.068], [5.128, 5.672, 8.415], [0.346, 3.633, 10.428], [10.079, 8.039, 9.722], [6.64, 1.864, 7.396], [7.368, 5.939, 6.326], [2.322, 4.56, 12.089], [0.904, 1.142, 12.399], [10.221, 5.243, 12.449], [9.364, 9.404, 12.262], [9.496, 8.738, 6.654], [3.752, 9.564, 5.999], [1.523, 3.654, 6.955], [4.043, 1.322, 12.282], [0.585, 2.194, 9.67], [4.474, 4.192, 10.528], [0.493, 5.216, 5.259], [7.644, 6.155, 12.533], [6.892, 3.44, 7.119], [0.578, 2.688, 12.853], [9.544, 8.254, 8.215], [1.056, 6.641, 5.884], [9.364, 6.773, 10.487], [9.696, 9.306, 10.66], [0.604, 1.069, 10.807], [3.296, 7.754, 7.863], [2.926, 1.389, 6.738], [8.011, 1.134, 6.999], [10.37, 10.492, 12.958], [3.934, 4.311, 12.051], [10.473, 7.84, 5.702], [5.292, 7.533, 5.966], [9.605, 1.288, 6.97], [10.063, 10.273, 6.589], [5.244, 0.505, 9.652], [0.107, 3.94, 6.251], [7.954, 8.522, 6.112], [10.096, 2.412, 5.862], [6.13, 6.606, 12.157], [0.412, 4.05, 19.153], [1.373, 0.543, 15.356], [1.9, 3.986, 22.924], [8.619, 0.484, 24.306], [6.963, 2.148, 19.259], [4.618, 7.49, 22.731], [3.372, 0.487, 24.316], [6.033, 2.236, 23.206], [2.44, 6.115, 14.556], [1.834, 9.275, 19.372], [1.786, 2.255, 19.464], [9.87, 3.989, 22.72], [0.483, 2.229, 21.039], [9.869, 0.487, 22.724], [4.668, 2.24, 24.682], [5.774, 5.632, 21.08], [4.618, 0.49, 22.728], [0.786, 5.737, 23.206], [5.864, 7.43, 19.363], [9.518, 5.712, 17.156], [8.166, 0.427, 19.087], [9.867, 7.488, 22.721], [1.899, 7.488, 22.926], [1.88, 5.547, 17.25], [9.917, 2.239, 24.68], [7.477, 9.238, 24.73], [7.476, 5.732, 24.735], [6.896, 9.304, 19.347], [6.033, 9.237, 23.208], [2.899, 7.496, 19.129], [5.753, 2.23, 21.047], [2.226, 2.237, 24.741], [9.633, 7.513, 20.554], [9.534, 0.446, 20.582], [3.268, 5.723, 20.869], [2.227, 9.237, 24.74], [8.434, 7.705, 18.691], [3.371, 7.487, 24.318], [7.148, 0.486, 22.914], [4.618, 3.994, 22.73], [1.898, 0.487, 22.928], [9.451, 0.299, 16.581], [0.786, 2.236, 23.209], [5.747, 9.286, 21.084], [4.349, 7.492, 20.656], [5.764, 3.951, 19.121], [9.918, 9.233, 24.68], [8.622, 7.483, 24.307], [9.541, 3.977, 20.623], [7.475, 2.234, 24.729], [4.341, 0.52, 20.647], [1.863, 5.711, 19.394], [0.785, 9.236, 23.209], [6.878, 5.633, 19.279], [7.149, 3.987, 22.916], [0.374, 7.523, 18.859], [8.476, 5.771, 20.58], [8.333, 3.848, 18.81], [7.145, 7.484, 22.922], [3.371, 3.986, 24.317], [9.917, 5.734, 24.677], [8.621, 3.984, 24.305], [3.256, 7.888, 16.195], [0.374, 0.417, 19.051], [4.668, 5.737, 24.692], [6.334, 8.909, 17.304], [2.225, 5.737, 24.737], [4.384, 3.95, 20.636], [0.514, 9.18, 20.999], [0.522, 5.828, 21.019], [4.67, 9.239, 24.686], [6.031, 5.734, 23.213], [5.778, 7.35, 15.033], [9.827, 3.739, 17.395], [7.4, 1.061, 14.65], [1.665, 9.673, 17.277], [0.586, 0.599, 16.905], [8.446, 9.149, 20.814], [9.594, 7.33, 17.297], [2.938, 9.073, 14.02], [6.664, 6.101, 17.262], [0.902, 2.246, 17.391], [6.735, 7.559, 16.407], [6.978, 1.945, 17.206], [3.245, 9.253, 20.864], [8.474, 7.887, 16.065], [2.892, 0.562, 19.152], [5.668, 0.473, 19.147], [9.096, 2.926, 15.773], [3.987, 7.436, 14.19], [8.457, 2.251, 20.774], [2.924, 3.94, 19.137], [8.106, 1.522, 15.995], [4.011, 0.099, 15.908], [0.484, 7.627, 16.122], [1.971, 6.723, 16.059], [3.216, 2.253, 20.965], [2.716, 9.776, 15.601]]}, "structure_after_r2SCAN": {"cell_angstrom": [10.5, 10.5, 30.0], "elements": "Si Si O O Si O Si O Si Si O O O O O O Si O O Si O O Si O O O O O Si O O O O Si O O Si Si O O Si O Si Si O O Si Si O O O O O O Si O O O O O O O Si O O Si O Si Si O O Si O O O Hf Hf O Hf Hf O Hf Hf O O O O O O Hf O O O O O O O O O Hf Hf O O O Hf Hf O O O Hf O O O O Hf O Hf O O Hf Hf O Hf Hf Hf Hf O O O O O Hf O Hf O O O O O Hf O O O Hf O Sc O O V O V O O O V O O O O O O Sc O O V O O V O V", "tags": "10101111000111100010000110110000000110011110001110101001110001100001000111221222111212212211122122212112111212222121112212112121112222112121112211111111111111111111111111", "positions_angstrom": [[0.793, 4.026, 11.982], [3.743, 7.962, 6.299], [9.612, 7.856, 12.831], [6.683, 7.696, 8.194], [9.274, 6.443, 12.079], [1.22, 7.812, 9.632], [6.215, 9.624, 12.173], [2.711, 5.621, 9.346], [7.82, 4.75, 7.352], [2.595, 2.684, 7.628], [5.491, 1.182, 6.465], [2.537, 0.82, 12.669], [4.92, 5.567, 12.691], [5.204, 0.211, 12.868], [5.992, 9.821, 10.554], [7.615, 5.301, 8.87], [2.109, 6.927, 8.608], [10.08, 1.79, 8.464], [6.089, 6.711, 10.584], [6.416, 6.373, 9.078], [4.412, 10.348, 8.427], [3.906, 3.559, 7.947], [4.159, 0.345, 6.891], [7.809, 9.78, 12.424], [5.802, 8.07, 12.684], [9.396, 4.462, 7.188], [4.308, 2.826, 12.755], [4.259, 1.236, 10.682], [6.806, 7.455, 6.582], [1.114, 6.364, 7.476], [6.284, 1.548, 8.962], [2.072, 2.208, 9.064], [2.573, 7.153, 5.446], [4.028, 4.717, 9.068], [5.128, 5.672, 8.415], [0.36, 3.605, 10.448], [10.096, 8.033, 9.719], [6.64, 1.864, 7.396], [7.368, 5.939, 6.326], [2.368, 4.529, 12.093], [0.945, 1.097, 12.397], [10.29, 5.225, 12.457], [9.384, 9.384, 12.262], [9.496, 8.738, 6.654], [3.752, 9.564, 5.999], [1.523, 3.654, 6.955], [4.066, 1.255, 12.298], [0.592, 2.177, 9.677], [4.483, 4.174, 10.52], [0.493, 5.216, 5.259], [7.71, 6.062, 12.475], [6.892, 3.44, 7.119], [0.642, 2.648, 12.858], [9.544, 8.254, 8.215], [1.056, 6.641, 5.884], [9.42, 6.746, 10.475], [9.718, 9.29, 10.661], [0.644, 1.043, 10.804], [3.296, 7.754, 7.863], [2.926, 1.389, 6.738], [8.011, 1.134, 6.999], [10.409, 10.456, 12.958], [3.978, 4.258, 12.056], [10.473, 7.84, 5.702], [5.292, 7.533, 5.966], [9.605, 1.288, 6.97], [10.063, 10.273, 6.589], [5.259, 0.477, 9.663], [0.107, 3.94, 6.251], [7.954, 8.522, 6.112], [10.096, 2.412, 5.862], [6.2, 6.558, 12.161], [0.701, 3.365, 19.457], [1.633, -0.073, 15.697], [2.175, 3.276, 23.234], [8.895, -0.225, 24.616], [7.247, 1.446, 19.572], [4.893, 6.781, 23.041], [3.648, -0.222, 24.626], [6.309, 1.527, 23.516], [2.814, 5.563, 14.85], [2.116, 8.572, 19.701], [2.076, 1.558, 19.79], [10.146, 3.28, 23.03], [0.759, 1.526, 21.344], [10.145, -0.222, 23.034], [4.944, 1.531, 24.992], [6.064, 4.937, 21.367], [4.894, -0.219, 23.038], [1.062, 5.028, 23.516], [6.147, 6.732, 19.644], [9.829, 5.016, 17.482], [8.451, -0.271, 19.404], [10.143, 6.779, 23.031], [2.174, 6.78, 23.236], [2.288, 4.902, 17.551], [10.192, 1.53, 24.99], [7.752, 8.528, 25.04], [7.752, 5.023, 25.045], [7.184, 8.602, 19.647], [6.309, 8.528, 23.518], [3.199, 6.804, 19.437], [6.036, 1.529, 21.348], [2.502, 1.528, 25.052], [9.918, 6.81, 20.87], [9.812, -0.253, 20.899], [3.552, 5.021, 21.178], [2.503, 8.528, 25.051], [8.738, 6.998, 18.994], [3.647, 6.778, 24.628], [7.424, -0.223, 23.224], [4.894, 3.285, 23.04], [2.174, -0.222, 23.238], [9.702, -0.437, 16.903], [1.061, 1.527, 23.52], [6.027, 8.57, 21.383], [4.643, 6.79, 20.963], [6.053, 3.257, 19.412], [10.193, 8.524, 24.99], [8.898, 6.774, 24.617], [9.827, 3.285, 20.93], [7.751, 1.525, 25.039], [4.621, -0.188, 20.957], [2.162, 5.01, 19.702], [1.06, 8.527, 23.519], [7.16, 4.944, 19.544], [7.424, 3.278, 23.226], [0.671, 6.821, 19.167], [8.752, 5.074, 20.852], [8.624, 3.142, 19.105], [7.421, 6.776, 23.232], [3.647, 3.277, 24.627], [10.193, 5.025, 24.987], [8.897, 3.275, 24.615], [3.588, 7.348, 16.487], [0.645, -0.296, 19.364], [4.944, 5.028, 25.002], [6.657, 8.23, 17.578], [2.501, 5.028, 25.047], [4.678, 3.251, 20.941], [0.794, 8.473, 21.313], [0.802, 5.126, 21.325], [4.946, 8.53, 24.997], [6.307, 5.025, 23.524], [6.13, 6.83, 15.187], [10.108, 3.037, 17.706], [7.648, 0.361, 14.963], [1.92, 9.002, 17.587], [0.833, -0.092, 17.237], [8.725, 8.44, 21.118], [9.909, 6.634, 17.617], [3.324, 8.664, 14.35], [6.92, 5.457, 17.497], [1.162, 1.548, 17.74], [7.04, 6.911, 16.636], [7.26, 1.232, 17.511], [3.523, 8.549, 21.187], [8.796, 7.179, 16.369], [3.166, -0.143, 19.474], [5.951, -0.236, 19.456], [9.375, 2.199, 16.084], [4.274, 6.976, 14.498], [8.737, 1.56, 21.082], [3.214, 3.236, 19.451], [8.378, 0.804, 16.305], [4.268, -0.4, 16.395], [0.826, 6.919, 16.435], [2.345, 6.105, 16.386], [3.501, 1.553, 21.28], [3.03, 9.236, 15.97]]}, "run_times": ["melt and quench of 2 cells with the learned potential PET-MAD, 64 runs (170 atoms): 3,135 to 6,532 s each on 4 vCPUs (AMD EPYC).", "r²SCAN relaxation, 127 runs (170 atoms): 95 to 1,466 s each on 16 vCPUs (AMD EPYC, Intel Xeon).", "HSE06 single point, 4 runs (170 atoms): 606 to 835 s each on 16 vCPUs (AMD EPYC)."]}